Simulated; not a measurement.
{"material": "amorphous SiO₂/largely crystalline HfO₂ with an oxide layer of 50% Ge and 50% Rb, at 3.6×10¹⁴ cations/cm²", "family": "thinner and thicker dipole layers between amorphous silica and largely crystalline hafnia", "design": {"dopant": "Rb", "codopant": "Ge", "share": 50, "cations": 4}, "added_cations_1e14_per_cm2": {"Ge": 1.81, "Rb": 1.81}, "method": "Learned potentials made this structure. NEP89 quenched the two films, and PET-MAD relaxed them, and then, with every mass set to 25 u, melted the middle of the stack at 5000 K, held it at 3200 K for 4.5 ps, cooled it to 1400 K in 9 ps and then to 100 K, and relaxed it. r²SCAN at 500 eV (PAW, Γ point, dipole correction) then relaxed it for up to 12 steps, towards 0.12 eV/Å. Atoms tagged 0 stayed where the potentials put them, and those tagged 2 moved as one body. The undoped stacks' and crystalline oxides' values were calculated beforehand in the DFT code, with the same PAW files. A threshold shift is the vacuum step of a blank, which is the same stack with a layer of HfO₂, less this stack's. The blank's layer has as many cations as this one. What HSE06 adds to the blank is taken from a blank with eight. No cell was tested for whether bonds still join the silica to the hafnia.", "check_against_measurements": "At this dose the method failed its check. With La, Al and Y, mean shifts from the blank were 0.165 V off, where predicting no shift gives 0.166, though the three came out in the measured order. From the stack with no layer, which wasn't the check's zero, they were 0.05 V off. The measured values were interpolated or scaled from other doses, and the other elements and quantities are unchecked at this one. No measured shift was compared for Ge. No measured shift was compared for Rb.", "limits": "There is no silicon channel, gate metal or fixed charge, and the layer was put at the interface by hand. The potentials have no explicit long-range electrostatics. PET-MAD's energies favour large dipoles more than r²SCAN's do, so it probably exaggerates differences between layers. The slab's free faces can set its gap. The melt's height is fixed by an assumed volume for each oxide, which the added thickness mostly repeats.", "note": "This is one small glass. Its step scatters from glass to glass by 0.6 to 1.2 V, depending on the layer, so only the mean of many is a prediction. A state's shares are as the DFT code divides it among the atoms, and another division would give other shares.", "zero_of_the_shifts": "The blank only adds HfO₂ to HfO₂, which should shift nothing, yet its vacuum step lies 0.21 ± 0.05 V from that of the stack with no layer, for an unknown cause. So the zero of these shifts is unsure by about that much, and those from the blank were mostly more negative than the measured ones.", "threshold_shift_of_all_cells_V": {"mean": -0.811, "standard_error": 0.086, "cells": 125, "mean_from_the_stack_with_no_layer": -0.596}, "r2SCAN": {"vacuum_step_hafnia_less_silica_eV": -3.559, "slab_gap_eV": 1.171, "highest_filled_state_shares": {"O": 0.94, "Si": 0.06, "Hf": 0.0, "Rb": 0.0, "Ge": 0.0}, "lowest_empty_state_shares": {"O": 0.44, "Si": 0.0, "Hf": 0.52, "Rb": 0.01, "Ge": 0.03}, "threshold_shift_V": 2.882, "largest_force_left_eV_per_angstrom": 0.078, "dopants": {"Ge": {"effective_coordination_number": 4.34, "oxygen_bond_angstrom": 1.791, "share_of_its_oxygens_on_Si": 0.22, "share_of_its_oxygens_on_Hf": 0.78}, "Rb": {"effective_coordination_number": 7.07, "oxygen_bond_angstrom": 3.007, "share_of_its_oxygens_on_Si": 0.67, "share_of_its_oxygens_on_Hf": 0.53}}, "Si_O_Si_bridges": 44, "oxygens_on_one_Si": 8, "O_O_bonds": 0}, "structure_from_the_learned_potentials": {"cell_angstrom": [10.5, 10.5, 28.0], "elements": "O Si O Si O O O O O O Si O Si O O O O Si O Si O O O Si O O Si O O O O Si Si Si O O Si O Si O O O O O O O Si Si Si O Si O Si Si O Si O O O O Si O Si Si O O O O O O Si O O Hf O O O O O O O Hf O O Hf O O Hf Hf Hf Hf O O O O O Hf O O O O O Hf O Hf Hf Hf O Hf O Hf Hf O O O Hf O Hf Hf O O O O Hf O O O O O O Hf O O Hf O O Hf O O Hf Hf O O O O Rb O O Rb O O Ge Ge", "tags": "100011000101101101011011100110011111000111001110001001111000010000000100112112122211122211122211212112212121122112112112212212222112221121122211111111111", "positions_angstrom": [[0.882, 3.859, 9.707], [8.499, 0.38, 6.529], [6.005, 5.307, 8.121], [9.253, 5.872, 7.064], [6.879, 2.022, 12.129], [6.831, 3.797, 10.127], [2.183, 1.842, 8.31], [8.112, 10.235, 7.972], [0.698, 2.908, 6.389], [6.017, 9.103, 9.555], [9.8, 2.844, 7.236], [9.849, 5.851, 10.629], [0.993, 2.249, 9.365], [5.594, 0.103, 7.503], [2.966, 3.063, 11.94], [7.805, 10.111, 11.986], [1.512, 9.627, 7.978], [4.7, 9.116, 10.55], [10.091, 1.973, 8.573], [9.946, 7.261, 9.73], [4.291, 4.132, 9.815], [7.318, 10.379, 5.517], [6.877, 1.005, 9.81], [3.837, 4.348, 11.363], [5.147, 10.475, 11.482], [7.854, 5.862, 6.232], [1.434, 7.113, 6.215], [10.235, 9.146, 12.74], [0.998, 9.514, 15.064], [1.994, 0.681, 5.949], [9.397, 4.352, 7.603], [0.754, 8.423, 13.794], [8.777, 8.808, 11.993], [1.423, 2.594, 12.156], [0.9, 7.875, 9.839], [10.019, 0.119, 16.915], [5.011, 2.874, 6.314], [5.503, 6.865, 6.014], [4.252, 7.87, 6.022], [8.916, 8.292, 10.496], [2.194, 7.844, 13.241], [1.092, 1.615, 10.877], [9.069, 6.907, 8.327], [4.816, 9.271, 5.306], [3.31, 8.974, 9.754], [3.061, 5.767, 11.701], [7.542, 3.431, 11.535], [2.5, 8.381, 8.37], [2.096, 2.129, 6.705], [8.59, 2.023, 6.507], [3.549, 7.055, 12.61], [5.71, 4.23, 5.733], [5.738, 3.947, 8.997], [10.291, 4.347, 10.846], [9.07, 3.28, 10.986], [6.682, 0.606, 11.366], [0.594, 4.003, 12.252], [1.685, 7.072, 7.834], [0.053, 6.23, 6.096], [9.991, 10.393, 6.223], [1.025, 9.971, 6.448], [5.123, 4.297, 12.294], [6.66, 10.376, 8.684], [6.28, 5.552, 6.52], [3.852, 8.416, 7.488], [5.303, 1.534, 5.432], [3.381, 3.003, 6.28], [5.571, 2.79, 7.859], [1.128, 8.597, 5.62], [1.181, 1.858, 13.592], [5.718, 0.02, 5.88], [2.946, 6.941, 5.529], [1.241, 2.46, 18.772], [4.975, 9.256, 17.659], [6.486, 9.177, 20.874], [4.819, 0.092, 19.062], [4.781, 5.116, 19.163], [6.484, 3.93, 20.876], [8.281, 8.641, 15.442], [8.237, 3.604, 22.687], [8.236, 8.856, 22.687], [4.734, 5.045, 21.169], [4.536, 8.01, 11.742], [1.222, 10.372, 18.9], [10.028, 1.528, 18.551], [9.985, 9.179, 20.871], [1.243, 1.162, 22.634], [8.235, 10.293, 21.161], [10.206, 6.351, 18.456], [2.784, 1.333, 18.382], [8.324, 4.039, 17.118], [9.988, 1.204, 20.68], [4.737, 1.162, 22.633], [2.982, 3.932, 20.876], [8.385, 2.734, 18.694], [9.762, 2.596, 16.366], [4.737, 10.292, 21.162], [6.715, 2.689, 16.826], [1.233, 3.602, 22.694], [4.47, 7.398, 18.137], [6.455, 0.011, 16.981], [6.486, 6.455, 20.684], [2.985, 7.708, 22.266], [1.639, 7.271, 17.586], [2.985, 2.455, 22.261], [5.988, 5.121, 13.86], [9.986, 2.458, 22.262], [1.242, 5.221, 19.088], [0.459, 1.277, 15.377], [1.231, 8.855, 22.688], [1.235, 5.043, 21.169], [8.273, 9.377, 17.232], [10.401, 7.155, 14.435], [2.988, 1.208, 20.674], [8.227, 0.168, 18.944], [3.03, 5.929, 18.428], [4.731, 3.602, 22.69], [6.315, 6.338, 18.619], [1.17, 9.167, 17.201], [9.988, 3.927, 20.875], [8.228, 1.165, 22.631], [4.553, 2.401, 17.946], [1.242, 6.415, 22.638], [1.234, 10.295, 21.161], [8.252, 5.48, 18.9], [2.99, 6.458, 20.682], [2.984, 9.183, 20.879], [9.985, 6.454, 20.684], [8.237, 6.414, 22.64], [6.861, 8.159, 17.996], [6.56, 1.482, 18.445], [6.484, 1.205, 20.675], [4.737, 8.852, 22.687], [6.486, 7.706, 22.266], [7.658, 5.858, 15.016], [7.565, 4.466, 12.757], [9.986, 7.71, 22.263], [9.83, 5.332, 16.858], [9.826, 8.262, 17.944], [6.483, 2.457, 22.259], [8.237, 5.044, 21.167], [4.736, 6.412, 22.644], [2.003, 1.485, 16.435], [3.146, 9.804, 17.146], [3.512, 4.71, 16.957], [4.328, 1.364, 13.856], [8.065, 7.633, 12.884], [4.491, 6.507, 13.82], [1.552, 4.958, 14.886], [6.372, 5.04, 17.11], [5.13, 3.753, 15.026], [5.065, 3.768, 16.785], [8.6, 7.205, 14.488]]}, "structure_after_r2SCAN": {"cell_angstrom": [10.5, 10.5, 28.0], "elements": "O Si O Si O O O O O O Si O Si O O O O Si O Si O O O Si O O Si O O O O Si Si Si O O Si O Si O O O O O O O Si Si Si O Si O Si Si O Si O O O O Si O Si Si O O O O O O Si O O Hf O O O O O O O Hf O O Hf O O Hf Hf Hf Hf O O O O O Hf O O O O O Hf O Hf Hf Hf O Hf O Hf Hf O O O Hf O Hf Hf O O O O Hf O O O O O O Hf O O Hf O O Hf O O Hf Hf O O O O Rb O O Rb O O Ge Ge", "tags": "100011000101101101011011100110011111000111001110001001111000010000000100112112122211122211122211212112212121122112112112212212222112221121122211111111111", "positions_angstrom": [[0.926, 3.862, 9.69], [8.499, 0.38, 6.529], [6.005, 5.307, 8.121], [9.253, 5.872, 7.064], [6.947, 2.044, 12.106], [6.854, 3.811, 10.108], [2.183, 1.842, 8.31], [8.112, 10.235, 7.972], [0.698, 2.908, 6.389], [6.081, 9.087, 9.546], [9.8, 2.844, 7.236], [9.912, 5.89, 10.621], [0.996, 2.251, 9.342], [5.594, 0.103, 7.503], [3.015, 3.062, 11.935], [7.95, 10.2, 11.931], [1.512, 9.627, 7.978], [4.764, 9.102, 10.525], [10.091, 1.973, 8.573], [10.036, 7.29, 9.679], [4.301, 4.112, 9.805], [7.318, 10.379, 5.517], [6.861, 1.034, 9.784], [3.891, 4.331, 11.348], [5.246, 10.44, 11.498], [7.854, 5.862, 6.232], [1.434, 7.113, 6.215], [10.365, 9.18, 12.648], [1.22, 9.398, 14.934], [1.994, 0.681, 5.949], [9.397, 4.352, 7.603], [0.887, 8.373, 13.624], [8.907, 8.892, 11.86], [1.47, 2.595, 12.102], [0.989, 7.884, 9.851], [10.381, -0.1, 16.848], [5.011, 2.874, 6.314], [5.503, 6.865, 6.014], [4.252, 7.87, 6.022], [9.018, 8.393, 10.37], [2.334, 7.838, 13.113], [1.117, 1.61, 10.854], [9.069, 6.907, 8.327], [4.816, 9.271, 5.306], [3.363, 8.992, 9.761], [3.123, 5.742, 11.686], [7.606, 3.441, 11.48], [2.5, 8.381, 8.37], [2.096, 2.129, 6.705], [8.59, 2.023, 6.507], [3.676, 7.026, 12.542], [5.71, 4.23, 5.733], [5.738, 3.947, 8.997], [10.339, 4.378, 10.813], [9.128, 3.296, 10.936], [6.755, 0.625, 11.337], [0.634, 3.995, 12.23], [1.685, 7.072, 7.834], [0.053, 6.23, 6.096], [9.991, 10.393, 6.223], [1.025, 9.971, 6.448], [5.179, 4.295, 12.277], [6.66, 10.376, 8.684], [6.28, 5.552, 6.52], [3.852, 8.416, 7.488], [5.303, 1.534, 5.432], [3.381, 3.003, 6.28], [5.571, 2.79, 7.859], [1.128, 8.597, 5.62], [1.299, 1.83, 13.541], [5.718, 0.02, 5.88], [2.946, 6.941, 5.529], [1.619, 2.204, 18.663], [5.34, 9.021, 17.435], [6.873, 8.933, 20.726], [5.191, -0.194, 18.899], [5.155, 4.897, 19.022], [6.87, 3.686, 20.727], [8.627, 8.708, 15.238], [8.623, 3.36, 22.538], [8.622, 8.611, 22.538], [5.12, 4.8, 21.02], [4.683, 7.942, 11.676], [1.629, 10.105, 18.76], [10.378, 1.308, 18.422], [10.371, 8.934, 20.722], [1.629, 0.918, 22.485], [8.621, 10.049, 21.012], [10.583, 6.113, 18.268], [3.135, 1.086, 18.206], [8.664, 3.774, 17.106], [10.374, 0.959, 20.531], [5.123, 0.918, 22.485], [3.369, 3.687, 20.728], [8.709, 2.49, 18.674], [10.099, 2.343, 16.42], [5.123, 10.048, 21.013], [7.081, 2.46, 16.729], [1.62, 3.358, 22.545], [4.848, 7.207, 18.077], [6.829, -0.193, 16.859], [6.872, 6.21, 20.536], [3.371, 7.464, 22.117], [1.996, 7.037, 17.407], [3.371, 2.211, 22.112], [6.118, 5.108, 13.802], [10.372, 2.213, 22.113], [1.62, 4.998, 18.937], [0.742, 1.076, 15.275], [1.617, 8.611, 22.539], [1.622, 4.798, 21.02], [8.64, 9.174, 17.095], [10.54, 7.082, 14.22], [3.374, 0.964, 20.525], [8.597, -0.072, 18.825], [3.4, 5.727, 18.281], [5.117, 3.358, 22.541], [6.682, 6.132, 18.474], [1.522, 8.946, 17.035], [10.375, 3.683, 20.726], [8.614, 0.921, 22.482], [4.912, 2.17, 17.823], [1.628, 6.17, 22.489], [1.62, 10.05, 21.012], [8.633, 5.235, 18.79], [3.376, 6.214, 20.533], [3.37, 8.938, 20.73], [10.371, 6.21, 20.535], [8.623, 6.17, 22.491], [7.23, 7.908, 17.765], [6.903, 1.228, 18.322], [6.87, 0.96, 20.526], [5.123, 8.607, 22.538], [6.872, 7.462, 22.117], [7.676, 6.053, 14.882], [7.661, 4.496, 12.692], [10.372, 7.466, 22.114], [10.127, 5.099, 16.696], [10.186, 8.014, 17.762], [6.87, 2.212, 22.11], [8.624, 4.8, 21.018], [5.122, 6.167, 22.495], [2.328, 1.25, 16.295], [3.506, 9.561, 16.952], [3.88, 4.497, 16.841], [4.427, 1.348, 13.729], [8.173, 7.704, 12.709], [4.571, 6.487, 13.802], [1.851, 4.94, 14.677], [6.748, 4.808, 17.003], [5.467, 3.59, 14.924], [5.429, 3.545, 16.669], [8.742, 7.246, 14.273]]}, "run_times": ["melt and quench of 2 cells with the learned potential PET-MAD, 64 runs (153 atoms): 1,929 to 5,661 s each on 4 vCPUs (AMD EPYC, Intel Xeon).", "r²SCAN relaxation, 128 runs (153 atoms): 96 to 841 s each on 16 vCPUs (AMD EPYC, Intel Xeon).", "HSE06 single point, 4 runs (153 atoms): 446 to 728 s each on 16 vCPUs (AMD EPYC, Intel Xeon)."]}